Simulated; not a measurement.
{"material": "amorphous Si₄₉Al₂₂B₂₁Zn₈ oxide", "family": "silicate glasses and oxynitrides", "design": {"base": "Si", "second": "Al", "second_percent": 22, "third": "Zn", "third_percent": 8, "fourth": "B", "fourth_percent": 21, "nitrogen": 0}, "nominal_atomic_percent": {"Al": 8.13, "B": 7.76, "O": 63.03, "Si": 18.11, "Zn": 2.96}, "method": "One cell of this glass, which learned potentials quenched from the melt and DFT then relaxed. One cell's values scatter about the glass's. Springs kept the hot anions from pairing. So fast a quench leaves more disorder than a real glass has, and the composition may really crystallise or unmix. VASP then calculated the cells in r²SCAN+rVV10 at one k-point, without spin. A learned potential proposes how the ions follow a strain or a field, and directions in which it slides are pinned. That can leave one cell's modulus a fifth too high. The moduli are Voigt's averages, an upper bound. Neighbours are counted within 1.32 times the cation's usual distance to its three nearest anions, and their means are over the cations. The mean bond length averages each kind of bond's median. The formation energy is from the elements' crystals and molecules, with no correction. The electrons' responses are plain r²SCAN's. The spectrum is of independent electrons on a finer mesh, with the empty bands raised by HSE06's shift. Tauc's line is fitted where α is 30,000 to 200,000 per cm, and no gap is given where it ends well below the cells' lowest transitions. The index is at 633 nm, from ε∞ in a finite field, with that spectrum's dispersion.", "check_against_measurements": {"summary": "Against measurements on dense films and bulk glasses of oxides and oxynitrides, this method's mean error, and its root-mean-square error in a change, were: density 1% low and 5% (45 cases); Young's modulus 18% low and 21% (29 cases); index 1% high and 3% (34 cases); dielectric constant κ 3% low and 37% (76 cases); Tauc gap 13% low and 23% (31 cases, and 1 with no value). Over amorphous materials of all sorts, they were 1% high and 2% for 50 bond lengths, and 1% high and 13% for 53 coordination numbers. No formation energy or thermal conductivity was compared.", "properties": {"density": {"bar": "met", "least_change_taken_as_resolved": "12%"}, "Young's modulus": {"bar": "missed, with an error in a change of 21% (23% among films), against a bar of 11% and 64% for predicting no change", "least_change_taken_as_resolved": "26%"}, "refractive index": {"bar": "missed, with an error in a change of 4.1% among films, against a bar of 3.5% and 19% for predicting no change", "least_change_taken_as_resolved": "7%"}, "dielectric constant κ": {"bar": "missed, with an error in a change of 37% (45% among films), against a bar of 15% and 90% for predicting no change", "least_change_taken_as_resolved": "57%"}, "Tauc gap": {"bar": "missed, with an error in a change of 23%, against a bar of 9% and 39% for predicting no change", "least_change_taken_as_resolved": "26%"}, "mean bond length": {"bar": "missed, with an error in a change of 2.7% among films, against a bar of 2% and 22% for predicting no change", "least_change_taken_as_resolved": "4%"}, "mean coordination number": {"bar": "missed, with an error in a change of 13% (15% among films), against a bar of 10% and 69% for predicting no change", "least_change_taken_as_resolved": "17%"}}}, "atoms_in_the_cell": {"Al": 8, "B": 8, "O": 63, "Si": 18, "Zn": 3}, "density_g_per_cm3": 2.407, "youngs_modulus_gpa": 52.433, "mean_coordination": 3.784, "mean_bond_length_angstrom": 1.641, "formation_energy_ev_per_atom": -2.837, "bulk_modulus_gpa": 36.439, "shear_modulus_gpa": 20.804, "failures": [], "structure_from_the_learned_potential": {"cubic_cell_side_angstrom": 11.178, "positions_angstrom": {"Al": [[1.08, 8.572, 8.104], [3.382, 3.603, 8.3], [9.83, 4.34, 10.245], [7.145, 4.412, 10.727], [3.32, 6.729, 7.809], [10.907, 5.178, 4.88], [3.187, 10.996, 0.359], [5.73, 2.684, 2.413]], "B": [[5.659, 0.545, 10.077], [1.286, 10.646, 6.67], [9.804, 1.266, 2.199], [5.921, 4.282, 7.482], [8.103, 4.118, 1.614], [2.783, 1.426, 6.65], [8.032, 3.174, 8.26], [0.336, 2.73, 3.403]], "O": [[6.276, 5.73, 10.192], [5.109, 3.616, 8.314], [1.895, 3.065, 0.991], [6.101, 0.896, 2.256], [1.685, 5.388, 10.757], [3.018, 7.484, 6.177], [10.132, 0.007, 2.622], [4.843, 7.114, 8.463], [1.678, 0.703, 6.259], [4.384, 0.485, 10.486], [8.723, 4.706, 0.51], [5.474, 9.965, 7.018], [10.073, 8.532, 2.553], [10.087, 6.489, 4.17], [3.099, 0.728, 1.893], [1.476, 5.641, 4.967], [8.626, 2.094, 7.725], [8.602, 1.475, 1.499], [1.641, 10.483, 11.063], [7.959, 10.131, 1.643], [8.684, 9.362, 7.328], [8.257, 3.545, 9.597], [8.445, 2.742, 5.159], [10.764, 4.854, 6.652], [6.867, 7.573, 6.3], [4.087, 3.05, 2.331], [5.506, 5.234, 6.586], [9.003, 6.698, 7.178], [4.087, 9.668, 1.137], [11.154, 10.254, 6.653], [4.576, 9.31, 4.11], [10.621, 2.305, 2.43], [1.662, 2.349, 3.415], [0.867, 7.926, 0.074], [6.769, 0.526, 10.94], [3.393, 7.21, 0.261], [5.976, 0.729, 8.76], [8.503, 4.148, 2.876], [2.249, 7.513, 9.072], [5.254, 7.623, 2.09], [2.153, 9.711, 7.175], [2.575, 3.102, 9.705], [0.115, 9.41, 9.222], [6.805, 3.631, 1.174], [10.242, 9.865, 0.351], [0.001, 3.369, 10.493], [5.43, 6.696, 4.441], [3.076, 7.228, 3.565], [7.61, 5.297, 5.012], [9.594, 9.034, 4.964], [6.249, 3.296, 3.91], [2.613, 2.759, 6.897], [9.032, 0.313, 5.808], [2.734, 5.128, 7.758], [6.573, 1.166, 6.295], [5.671, 8.253, 10.736], [4.012, 0.895, 6.834], [0.33, 7.237, 7.32], [10.236, 5.622, 9.187], [7.367, 7.779, 8.908], [0.876, 8.193, 4.492], [7.269, 4.001, 7.503], [11.064, 3.575, 4.334]], "Si": [[7.677, 3.859, 4.288], [8.136, 1.572, 6.233], [5.511, 0.353, 7.25], [9.588, 9.871, 1.811], [7.979, 7.907, 7.433], [9.614, 10.05, 6.202], [2.008, 6.962, 10.649], [7.35, 0.416, 1.256], [6.403, 6.198, 5.604], [2.078, 7.135, 4.832], [4.61, 7.749, 3.563], [6.007, 7.2, 9.546], [10.412, 6.113, 7.67], [2.69, 2.304, 2.152], [10.47, 8.031, 4.05], [0.438, 9.457, 10.777], [1.548, 3.737, 10.749], [4.585, 8.181, 0.729]], "Zn": [[4.005, 9.266, 6.159], [1.514, 4.317, 6.483], [4.609, 10.732, 2.775]]}}, "structure_relaxed_by_dft": {"cubic_cell_side_angstrom": 11.155, "positions_angstrom": {"Al": [[1.07, 8.563, 8.065], [3.373, 3.594, 8.296], [9.803, 4.34, 10.23], [7.12, 4.4, 10.705], [3.3, 6.708, 7.791], [10.868, 5.156, 4.882], [3.177, 10.985, 0.357], [5.713, 2.684, 2.407]], "B": [[5.645, 0.571, 10.05], [1.308, 10.61, 6.637], [9.778, 1.258, 2.216], [5.909, 4.279, 7.478], [8.088, 4.113, 1.614], [2.801, 1.408, 6.61], [8.025, 3.167, 8.237], [0.342, 2.704, 3.438]], "O": [[6.26, 5.727, 10.173], [5.098, 3.623, 8.327], [1.868, 3.066, 1.012], [6.08, 0.898, 2.251], [1.667, 5.38, 10.747], [3.011, 7.454, 6.157], [10.097, 11.147, 2.633], [4.817, 7.11, 8.447], [1.687, 0.692, 6.218], [4.371, 0.5, 10.464], [8.704, 4.703, 0.508], [5.497, 9.93, 7.027], [10.044, 8.499, 2.532], [10.053, 6.459, 4.159], [3.092, 0.732, 1.893], [1.46, 5.62, 4.963], [8.637, 2.093, 7.705], [8.58, 1.477, 1.509], [1.636, 10.469, 11.031], [7.927, 10.104, 1.635], [8.668, 9.362, 7.306], [8.237, 3.543, 9.575], [8.451, 2.746, 5.143], [10.732, 4.837, 6.65], [6.845, 7.573, 6.273], [4.072, 3.062, 2.339], [5.49, 5.233, 6.582], [8.98, 6.698, 7.154], [4.072, 9.655, 1.129], [0.005, 10.184, 6.631], [4.557, 9.287, 4.111], [10.595, 2.292, 2.468], [1.67, 2.326, 3.436], [0.853, 7.917, 0.078], [6.758, 0.555, 10.91], [3.386, 7.196, 0.248], [5.957, 0.771, 8.73], [8.493, 4.142, 2.872], [2.227, 7.497, 9.047], [5.242, 7.609, 2.08], [2.182, 9.688, 7.164], [2.572, 3.093, 9.704], [0.109, 9.392, 9.191], [6.786, 3.624, 1.172], [10.214, 9.867, 0.345], [11.144, 3.355, 10.471], [5.402, 6.672, 4.429], [3.055, 7.211, 3.538], [7.594, 5.292, 5.005], [9.564, 9.008, 4.941], [6.237, 3.284, 3.907], [2.628, 2.735, 6.892], [9.067, 0.325, 5.776], [2.711, 5.108, 7.749], [6.595, 1.152, 6.27], [5.664, 8.257, 10.708], [4.032, 0.87, 6.758], [0.33, 7.219, 7.291], [10.207, 5.622, 9.174], [7.35, 7.771, 8.882], [0.863, 8.168, 4.478], [7.253, 3.983, 7.478], [11.063, 3.541, 4.387]], "Si": [[7.663, 3.854, 4.28], [8.156, 1.57, 6.21], [5.527, 0.35, 7.224], [9.555, 9.843, 1.803], [7.956, 7.909, 7.407], [9.613, 10.026, 6.177], [1.994, 6.953, 10.624], [7.329, 0.42, 1.252], [6.382, 6.19, 5.59], [2.066, 7.111, 4.815], [4.591, 7.729, 3.55], [5.99, 7.196, 9.522], [10.383, 6.104, 7.652], [2.681, 2.308, 2.162], [10.436, 8.001, 4.03], [0.43, 9.449, 10.748], [1.533, 3.728, 10.738], [4.575, 8.17, 0.721]], "Zn": [[4.033, 9.22, 6.161], [1.508, 4.268, 6.454], [4.576, 10.71, 2.772]]}}, "run_times": ["melt and quench on the learned potential PET-MAD-S 1.6 (with VASP's single points, to correct its pressure), 6 runs (100 to 103 atoms): 7,280 to 7,666 s each on 4 vCPUs (AMD EPYC).", "r²SCAN+rVV10 relaxation in VASP, 6 runs (100 to 103 atoms): 454 to 1,492 s each on 16 vCPUs (AMD EPYC, Intel Xeon).", "r²SCAN response to a field in VASP, 4 runs (100 atoms): 691 to 902 s each on 16 vCPUs (AMD EPYC, Intel Xeon).", "r²SCAN+rVV10 force constants in VASP, 4 runs (100 atoms): 621 to 1,443 s each on 16 vCPUs (AMD EPYC, Intel Xeon).", "r²SCAN+rVV10 elastic constants in VASP, 6 runs (100 to 103 atoms): 1,265 to 2,679 s each on 16 vCPUs (AMD EPYC, Intel Xeon).", "HSE06 levels in VASP, 4 runs (100 atoms): 147 to 217 s each on 16 vCPUs (AMD EPYC, Intel Xeon).", "r²SCAN optical spectrum in VASP, 4 runs (100 atoms): 335 to 818 s each on 16 vCPUs (AMD EPYC, Intel Xeon).", "r²SCAN response to a field in VASP (again, by damped steps, as the Born charges had missed their sum rule), 2 runs (100 atoms): 1,583 to 1,801 s each on 16 vCPUs (AMD EPYC)."]}